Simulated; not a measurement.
{"material": "amorphous HfAl₂O₅", "defect": "Ti in place of Hf", "method": "These results are calculated by density functional theory, in the hybrid HSE06 unless a key names another functional. The film is modelled by 6 periodic cells, with no surface, which were chosen from 8 for a low energy and a wide gap. First the learned potential PET-MAD-S 1.6 quenched them from the melt at about 70 K/ps, with springs to keep hot anions from pairing. r²SCAN then aged each by keeping whichever of over 100 local disturbances lowered it, and r²SCAN+rVV10 relaxed it to zero stress. Plain r²SCAN then relaxed its atoms once more. Each site is a random Hf atom of a cell. The film only relaxes about the defect, and isn't melted or annealed with it, so an impurity that was there during growth may be bonded otherwise. Our plane-wave PAW DFT code relaxed each charge at fixed volume and spin, first in r²SCAN (500 eV) from distorted starts and from the neighbouring charges' structures, and then in HSE06 (450 eV) from the best of those, at the k-point (¼, ¼, ¼), with Γ too for the band edges. Spin–orbit coupling and zero-point motion are left out. Charged cells have Kumagai and Oba's correction, and vertical levels that of Gake et al., both in our own code, with the film's dielectric constants from perturbation theory in r²SCAN, at Γ in one to three of its cells.", "known_error": "In our tests, mostly on vacancies, H and main-group guests in oxides and nitrides, a site's thermodynamic level in HSE06 moved by 0.05 eV in VASP at the same structures (root mean square), by 0.2 in a cell four times as large, and by 0.2 with 60% more starts, which moved a mean of six sites by 0.1. Most hardly moved, and a few by 1 eV or more. Those starts moved HSE06's vertical levels by 0.4 eV, and formation energies in both HSE06 and r²SCAN by 0.2, apart from two sites in Si₃N₄. Where we compared them, HSE06's gaps of such cells lay from about 1.5 eV under measured ones (SiO₂ and AlN) to about 1 over (Nb₂O₅), so whether a level near an edge is in a real film's gap isn't settled.", "check_against_measurements": "In HSE06, eleven vertical levels in amorphous oxides were 0.9 eV from measured absorption, photoemission and detrapping energies (root mean square), which misses our bar of 0.6, though an absorption also has the attraction that these leave out. The error in a change was 1.2 eV, against 2.1 for predicting none. HSE06's thermodynamic levels in two silicate glasses failed against redox potentials in melts: under 80% of pairs were in order, and changes were worse than predicting none. A melt compensates each charge and these cells don't, and the errors follow the defect's charge, by about 1 eV for each unit.", "definitions": "A level is the Fermi level at which two relaxed charges are equal in energy, whatever barrier lies between them. A vertical level keeps the atoms of its first charge, and has no attraction between electron and hole. Each method's edges are its own highest filled and lowest empty levels of the same cell with nothing added. They can be tail states, and they and the film's own traps can lie on the miscoordinated atoms that a fast quench leaves. U is the level at which a charge gains an electron less that at which it loses one. It is given only at sites where every carrier is on or beside the defect, and the spin on the Ti changes in both steps with no bond between anions made or broken, so its mean needn't be the difference of the mean levels. A carrier counts as spread if under about half of it lies in a sphere of 15 atoms' volume. So small a cell can't hold a shallow, hydrogen-like state. A state with no unpaired electron is spin-restricted. Each method has its own state of each charge, which is the lowest that it found, except that one with a spread carrier has to be 0.7 eV lower to count, and one with a carrier trapped elsewhere 0.5 eV. Charges that weren't tried can be lower, as the film itself can trap further carriers. A bond is any contact within 0.45 Å of the covalent radii's sum that no third atom bridges at over 80°. Formation energies have the Fermi level at the method's own valence edge, and exchange atoms with ω-Ti and hcp Hf. They leave out what the glass itself gained, where undoing the defect shows a gain. If the Ti held all the change, its formal valence would be the charge plus 4. An atom's spin or share is that in its Voronoi cell.", "charges_tried": ["+1", "0", "−1", "−2"], "site": "1 of 6", "place_angstrom": [10.35, 7.93, 7.48], "bonds_of_the_Hf_that_was_there_in_r2scan": "O at 2.04, O at 2.07, O at 2.15, O at 2.16, O at 2.16, O at 2.23, O at 2.35 Å", "the_host_cells_atoms_by_number_of_bonds_in_r2scan": {"Al": {"4": 7, "5": 19, "6": 2}, "Hf": {"5": 1, "6": 4, "7": 8, "8": 1}, "O": {"2": 2, "3": 48, "4": 20}}, "structure_before_relaxing_made_from_the_r2scan_host": {"lattice_angstrom": [[10.701, 0.429, -0.087], [0.432, 10.55, 0.058], [-0.091, 0.06, 11.03]], "positions_angstrom": {"Al1": [8.18, 1.33, 3.96], "Al2": [1.84, 8.14, 5.42], "Al3": [6.03, 7.65, 1.26], "Al4": [7.5, 6.1, 3.25], "Al5": [4.05, 1.26, 1.24], "Al6": [1.04, 1.0, 4.58], "Al7": [5.02, 3.07, 10.17], "Al8": [5.67, 1.06, 7.17], "Al9": [3.54, 5.79, 11.49], "Al10": [9.41, 4.62, 0.32], "Al11": [4.93, 4.91, 3.36], "Al12": [7.87, 7.43, 9.69], "Al13": [9.04, 1.75, 6.68], "Al14": [6.92, 3.25, 7.72], "Al15": [5.75, 8.58, 8.24], "Al16": [3.57, 0.97, 8.9], "Al17": [7.53, 7.32, 6.59], "Al18": [1.52, 2.68, 6.97], "Al19": [4.56, 9.72, 5.93], "Al20": [3.55, 9.8, 3.42], "Al21": [8.38, 9.15, 2.15], "Al22": [6.75, 5.09, 10.49], "Al23": [5.56, 7.41, 4.66], "Al24": [1.27, 4.99, 5.55], "Al25": [7.17, 3.0, 2.05], "Al26": [10.53, 2.21, 2.16], "Al27": [9.54, 9.46, 4.95], "Al28": [5.02, 1.67, 4.08], "Hf29": [1.59, 10.29, 7.63], "Hf30": [3.28, 8.94, -0.15], "Hf31": [6.68, 10.73, 10.71], "Hf32": [8.6, 4.65, 5.59], "Hf33": [10.26, 10.85, 10.45], "Hf34": [10.01, 4.77, 8.39], "Hf35": [0.98, 8.99, 2.26], "Hf36": [10.34, 6.63, 2.71], "Hf37": [1.98, 3.88, 2.41], "Hf38": [4.54, 4.37, 6.23], "Hf39": [2.85, 7.07, 8.22], "Hf40": [1.39, 2.87, 10.62], "Hf41": [0.49, 6.99, 10.68], "O42": [7.77, 4.12, 0.75], "O43": [2.21, -0.12, 9.38], "O44": [5.91, 6.91, 2.87], "O45": [2.28, 8.47, 3.8], "O46": [3.92, 5.57, 7.66], "O47": [8.78, 2.19, 2.43], "O48": [4.36, 7.45, 0.81], "O49": [1.09, 3.23, 8.57], "O50": [11.25, 6.41, 8.71], "O51": [6.91, 9.18, 9.52], "O52": [6.84, 9.27, 1.28], "O53": [7.34, 1.5, 7.35], "O54": [7.25, 6.62, 4.98], "O55": [9.96, 6.26, 0.68], "O56": [0.4, 1.39, 6.24], "O57": [4.9, 4.82, 10.82], "O58": [1.22, 8.4, 8.51], "O59": [2.63, 2.28, 1.32], "O60": [0.47, 9.01, 6.15], "O61": [5.11, 2.75, 7.21], "O62": [5.61, 2.14, 0.77], "O63": [2.95, 10.68, 4.95], "O64": [8.56, 2.8, 5.08], "O65": [6.7, 4.52, 6.45], "O66": [4.15, 0.7, 2.89], "O67": [4.6, 5.9, 4.83], "O68": [1.1, 2.42, 3.57], "O69": [1.18, 7.02, 1.69], "O70": [2.02, 4.62, 0.33], "O71": [8.42, 10.05, 3.61], "O72": [3.07, 8.68, 6.64], "O73": [6.48, 3.74, 9.33], "O74": [4.26, 8.16, 9.1], "O75": [5.04, 10.22, 7.71], "O76": [9.79, 9.53, 1.17], "O77": [8.03, 0.95, 10.65], "O78": [5.19, 0.65, 5.5], "O79": [3.66, 5.06, 2.17], "O80": [6.91, 6.78, 0.01], "O81": [4.58, 10.53, 11.15], "O82": [8.78, 3.42, 7.53], "O83": [1.17, 5.21, 3.82], "O84": [10.11, 3.74, 10.13], "O85": [3.32, 2.5, 9.88], "O86": [9.06, 6.25, 7.04], "O87": [5.36, 1.34, 9.22], "O88": [10.69, 4.52, 6.23], "O89": [0.11, 0.19, 3.27], "O90": [10.96, 1.52, 0.46], "O91": [6.58, 1.87, 3.36], "O92": [1.4, 6.61, 6.29], "O93": [8.47, 5.59, 9.7], "O94": [8.94, 0.54, 5.42], "O95": [8.76, 8.59, 6.32], "O96": [2.52, 6.86, 10.29], "O97": [2.85, 9.69, 1.76], "O98": [2.57, 1.3, 7.43], "O99": [10.47, 8.35, 3.78], "O100": [6.9, 7.16, 8.23], "O101": [4.43, 3.36, 4.22], "O102": [6.62, 4.52, 2.99], "O103": [9.51, 8.24, 9.44], "O104": [2.5, 3.84, 6.05], "O105": [8.4, 7.4, 2.43], "O106": [5.84, 8.25, 6.37], "O107": [10.1, 0.73, 8.36], "O108": [1.08, 8.97, 11.05], "O109": [10.76, 3.94, 1.51], "O110": [9.09, 5.32, 3.73], "O111": [4.79, 8.92, 4.29], "Ti112": [10.35, 7.93, 7.48]}}, "gap_in_hse06_ev": 5.98, "gap_in_r2scan_ev": 4.72, "levels": [{"charges": "+1/0", "above_valence_edge_in_hse06_ev": 1.19, "below_conduction_edge_in_hse06_ev": 4.79, "above_valence_edge_in_r2scan_ev": 0.42, "notes_on_hse06": ["Here a carrier lies mainly on the film's atoms beyond the defect's first neighbours at charge +1, in a trap that the film has anyway or that the defect made."]}, {"charges": "0/−1", "above_valence_edge_in_hse06_ev": 3.31, "below_conduction_edge_in_hse06_ev": 2.67, "above_valence_edge_in_r2scan_ev": 2.75}, {"charges": "−1/−2", "above_valence_edge_in_hse06_ev": 5.16, "below_conduction_edge_in_hse06_ev": 0.82, "above_valence_edge_in_r2scan_ev": 4.34}], "vertical_levels": [{"from_charge": "0", "to_charge": "−1", "above_valence_edge_in_hse06_ev": 4.78, "below_conduction_edge_in_hse06_ev": 1.2}, {"from_charge": "−1", "to_charge": "0", "above_valence_edge_in_hse06_ev": 2.03, "below_conduction_edge_in_hse06_ev": 3.95}, {"from_charge": "−1", "to_charge": "−2", "above_valence_edge_in_hse06_ev": 6.35, "below_conduction_edge_in_hse06_ev": -0.37, "notes_on_hse06": ["Here it lies within the conduction band."]}, {"from_charge": "−2", "to_charge": "−1", "above_valence_edge_in_hse06_ev": 3.93, "below_conduction_edge_in_hse06_ev": 2.05}], "u_by_charge_in_hse06_ev": {"−1": 1.86}, "states_in_hse06": [{"charge": "+1", "unpaired_electrons": 1, "carriers": "some trapped elsewhere in the film", "lowest_of_the_charges_tried_at_fermi_levels": "below 1.19 eV", "formation_energy_in_r2scan_ev": 1.19, "correction_included_in_hse06_ev": -0.05, "bonds_of_the_added_Ti": "O at 1.80, O at 1.89, O at 1.95, O at 1.96, O at 2.10, O at 2.68 Å", "atoms_with_most_spin": [{"atom": "O64", "spin": 0.82, "from_the_added_atom_angstrom": 6.0, "bonds": "Al at 1.87, Hf at 2.06 Å"}], "other_minima": [{"uncorrected_energy_over_this_in_hse06_ev": 1.13, "unpaired_electrons": 1, "carriers": "on or beside the defect"}], "unpaired_electrons_tried_in_either_method": [1], "starts": {"HSE06": 4, "r²SCAN": 9}, "largest_force_ev_per_angstrom": 0.019, "relaxed_positions_of_atoms_that_moved_over_0.15_angstrom": {"Al13": [8.97, 1.5, 7.12], "Al16": [3.55, 0.85, 9.09], "Al18": [1.69, 2.65, 7.05], "Al27": [9.7, 9.61, 5.05], "Hf41": [0.53, 6.81, 10.8], "O43": [2.1, -0.23, 9.36], "O53": [7.25, 1.47, 7.51], "O56": [0.58, 1.45, 6.27], "O58": [1.01, 8.37, 8.26], "O60": [0.67, 9.43, 5.86], "O64": [8.79, 2.91, 4.69], "O82": [8.78, 3.33, 7.39], "O94": [8.83, 0.76, 5.54], "O95": [9.02, 8.63, 6.48], "O98": [2.69, 1.28, 7.54], "Ti112": [10.23, 7.85, 7.8]}}, {"charge": "0", "unpaired_electrons": 0, "lowest_of_the_charges_tried_at_fermi_levels": "above 1.19 eV and below 3.31 eV", "formation_energy_in_r2scan_ev": 1.6, "bonds_of_the_added_Ti": "O at 1.82, O at 1.90, O at 1.91, O at 1.97, O at 2.06, O at 2.64 Å", "unpaired_electrons_tried_in_either_method": [0], "starts": {"HSE06": 2, "r²SCAN": 9}, "largest_force_ev_per_angstrom": 0.036, "relaxed_positions_of_atoms_that_moved_over_0.15_angstrom": {"Al25": [7.35, 3.11, 2.24], "Al27": [9.72, 9.51, 4.98], "O43": [2.14, -0.23, 9.29], "O58": [0.99, 8.38, 8.25], "O60": [0.71, 9.39, 5.81], "O62": [5.52, 2.01, 0.64], "O94": [8.83, 0.52, 5.54], "O95": [9.05, 8.54, 6.43], "Ti112": [10.21, 7.83, 7.75]}}, {"charge": "−1", "unpaired_electrons": 1, "carriers": "on or beside the defect", "lowest_of_the_charges_tried_at_fermi_levels": "above 3.31 eV and below 5.16 eV", "formation_energy_in_r2scan_ev": 4.36, "correction_included_in_hse06_ev": 0.32, "bonds_of_the_added_Ti": "O at 1.96, O at 1.98, O at 2.07, O at 2.22, O at 2.29, O at 2.35, O at 2.46 Å", "atoms_with_most_spin": [{"atom": "Ti112", "spin": 0.92}], "unpaired_electrons_tried_in_either_method": [1], "starts": {"HSE06": 2, "r²SCAN": 9}, "largest_force_ev_per_angstrom": 0.022, "relaxed_positions_of_atoms_that_moved_over_0.15_angstrom": {"Al25": [7.28, 3.07, 2.16], "O60": [0.56, 9.15, 6.05], "O95": [8.91, 8.51, 6.33]}}, {"charge": "−2", "unpaired_electrons": 2, "carriers": "on or beside the defect", "lowest_of_the_charges_tried_at_fermi_levels": "above 5.16 eV", "formation_energy_in_r2scan_ev": 8.7, "correction_included_in_hse06_ev": 0.91, "bonds_of_the_added_Ti": "O at 2.11, O at 2.12, O at 2.18, O at 2.27, O at 2.32, O at 2.39, O at 2.64 Å", "atoms_with_most_spin": [{"atom": "Ti112", "spin": 1.7}], "unpaired_electrons_tried_in_either_method": [0, 2], "starts": {"HSE06": 1, "r²SCAN": 12}, "largest_force_ev_per_angstrom": 0.031, "relaxed_positions_of_atoms_that_moved_over_0.15_angstrom": {"Al25": [7.31, 3.09, 2.18], "Hf33": [10.2, 10.69, 10.38], "O92": [1.56, 6.58, 6.22], "O103": [9.46, 8.4, 9.79]}}]}